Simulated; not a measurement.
{"formula": "K2PtCl6", "space_group": "Fm-3m", "property": "Seebeck coefficient against doping and temperature", "of": {"carriers": "electrons"}, "method": {"name": "Boltzmann equation at a constant relaxation time, on HSE06's bands with spin–orbit coupling, as our own script fitted them to its levels and r²SCAN's", "program": "The DFT code and BoltzTraP2 26.3.1", "known_error": "In our only tests with gaps over 1 eV in r²SCAN, on three oxides and TiCoSb, whose gaps reach 2.2 eV, it fell short of all 14 measured coefficients, typically by a third."}, "notes": ["BoltzTraP2 interpolated the bands from 39 k-points that symmetry leaves distinct, and misses further points near the edges by about 1 meV.", "Each mass is that of one parabolic band with as many electrons and the same conductivity or Seebeck coefficient.", "While one sign of carrier conducts, the coefficient depends on how the relaxation time changes with energy, and not on its length. The second set of values has scattering in proportion to the density of states, which in doped crystals missed measurements by more, nearly always falling short, and sometimes had the wrong sign.", "The highest power factor is sought among the dopings of 10¹⁷ to 10²¹ per cm³ that give the coefficient the carriers' own sign, and leave the Fermi level within 0.5 eV of the gap.", "Doping only moves the Fermi level in the static crystal's bands, which is crude at 10²¹ per cm³. Phonon drag and polarons are left out, and whether the crystal can be so doped or so heated isn't calculated.", "The remaining notes are on the crystal's structure and ground state.", "In our tests on compounds of Rh, Ir, Pd, Pt or Au with oxygen or a halogen, the gap in r²SCAN+rVV10 was typically 30 to 50% narrower than HSE06's, which may itself be too wide.", "With spin–orbit coupling a gap in r²SCAN+rVV10 is usually too narrow, so it needn't be nearer the real one than the gap without."], "caution": "Some of these results are doubtful; see the notes after them.", "structure": {"cell": {"a": 9.661}, "sites": [["K", "8c", 0.25, 0.25, 0.25], ["Pt", "4a", 0, 0, 0], ["Cl", "24e", 0.2407, 0, 0]], "relaxed_in": "r²SCAN+rVV10", "starting_structure": "a measured one from the Crystallography Open Database"}, "values": {"net_doping_per_cm3": [1e+18, 1e+19, 1e+20, 1e+21], "seebeck_coefficient_microvolt_per_K": {"300 K": [-528, -332, -150, -40], "600 K": [-619, -422, -230, -76], "900 K": [-671, -473, -278, -104]}, "seebeck_coefficient_with_scattering_by_density_of_states_microvolt_per_K": {"300 K": [-475, -280, -108, -8], "600 K": [-563, -366, -176, -31], "900 K": [-614, -416, -222, -58]}, "conductivity_over_relaxation_time_1e18_per_ohm_m_s": {"300 K": [0.043, 0.43, 4.2, 33], "600 K": [0.039, 0.39, 3.8, 30], "900 K": [0.035, 0.35, 3.4, 28]}, "fermi_level_above_the_conduction_band_bottom_eV": {"300 K": [-0.1, -0.03, 0.05, 0.24], "600 K": [-0.25, -0.13, 0.01, 0.22], "900 K": [-0.42, -0.24, -0.05, 0.2]}, "conductivity_mass_in_electron_masses": {"300 K": [0.66, 0.66, 0.68, 0.86], "600 K": [0.72, 0.72, 0.74, 0.93], "900 K": [0.8, 0.81, 0.82, 1.0]}, "seebeck_mass_in_electron_masses": {"300 K": [1.3, 1.3, 1.3, 1.3], "600 K": [1.3, 1.3, 1.3, 1.3], "900 K": [1.3, 1.3, 1.3, 1.3]}, "highest_power_factor_over_relaxation_time_1e10_W_per_m_K2_s": {"300 K": 9.5, "600 K": 24, "900 K": 36}, "doping_at_that_power_factor_per_cm3": {"300 K": 1e+20, "600 K": 3e+20, "900 K": 4e+20}, "seebeck_coefficient_at_that_power_factor_microvolt_per_K": {"300 K": -140, "600 K": -149, "900 K": -163}, "gap_of_these_bands_eV": 2.95}, "ground_state": {"method": "r²SCAN+rVV10", "program": "dft", "energy_above_hull_meV_per_atom": 0, "magnetic_order": "none"}, "notes_on_the_results": {"notes": ["The bands are r²SCAN's, corrected by a fit to HSE06's own levels at 39 k-points. Near the edges the fit misses a point that is left out of it by about 16 meV, on average.", "The bands have a gap of 2.95 eV, against a gap of 1.84 eV in r²SCAN with spin–orbit coupling.", "Within 0.3 eV of their bottom, the conduction bands have minima at X (3 valleys). Near the valence band's top the fit misses one of HSE06's own levels by 40 meV. Valleys with a barrier of under 15 meV between them count as one.", "The remaining notes are on the crystal's structure and ground state.", "An estimate puts this formula's other structure higher. It rests on a stored DFT result in the DFT code's r²SCAN, shifted by a fit to the scale of the DFT code's r²SCAN+rVV10. Only the shift depends on a structure that a learned potential relaxed."]}, "run_times": {"this_property": ["r²SCAN single point, 2 runs (9 atoms): 4 s (4×4×4 k-mesh) and 6 s (6×6×6 k-mesh) on 4 vCPUs (AMD EPYC).", "r²SCAN single point with band energies, 2 runs (9 atoms, 4×4×4 k-mesh): 5 s (bands at 20 k-points) and 6 s (bands at 3 k-points) on 4 vCPUs (AMD EPYC).", "r²SCAN+SOC single point with band energies, 2 runs (9 atoms, 4×4×4 k-mesh): 8 s (bands at 16 k-points) and 14 s (bands at 44 k-points) on 16 vCPUs (AMD EPYC).", "r²SCAN+SOC single point with band energies, 2 runs (9 atoms, 4×4×4 k-mesh): 11 s (bands at 4 k-points) and 12 s (bands at 3 k-points) on 4 vCPUs (AMD EPYC).", "Gaussian-process model of a hybrid's correction to the bands, 4 runs: 1 to 2 s each on 4 vCPUs (AMD EPYC), summing to 5 s.", "HSE06+SOC single point with band energies, 3 runs (9 atoms, 3×3×3 k-mesh, light settings): from 21 s (bands at 1 k-point) to 47 s (bands at 19 k-points) on 16 vCPUs (AMD EPYC), summing to 1.8 min.", "BoltzTraP2, band interpolation and Boltzmann transport (9 atoms, 12 bands, 39 irreducible k-points): 6 s on 4 vCPUs (AMD EPYC).", "BoltzTraP2, band interpolation and search for valleys (9 atoms, 12 bands, 39 irreducible k-points): 3 s on 4 vCPUs (AMD EPYC).", "Together these used 39 vCPU-minutes."]}}